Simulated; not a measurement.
{"formula": "Cs4As3", "space_group": "Cmcm", "property": "electric field gradients and quadrupole couplings", "method": {"name": "r²SCAN+rVV10", "program": "dft", "known_error": "In our tests on 74 crystals, none a known magnet or with a U, 83 quadrupole couplings lay typically 10% from the measured ones, but small ones can be far off, and in four salts with nearly degenerate d orbitals Fe's Mössbauer splittings were mostly 1.6 to 3 times too large."}, "notes": ["The gradients are for atoms at rest. Vzz is the tensor's principal value of largest size. A coupling is the size of eQVzz/h, for the isotope's tabulated quadrupole moment Q (Stone, IAEA, INDC(NDS)-0833, 2021). A site's number counts its element's sites in the structure's order.", "The gradients are those of the magnetic state, whose order, uneven filling of the orbitals or slight distortion can give a site a gradient or an asymmetry that the structure's symmetry forbids. Where it makes a site's atoms differ, the largest is given. An NQR line leaves out the hyperfine field of that order, which would split it.", "The remaining notes are on the crystal's structure and ground state.", "r²SCAN+rVV10 can choose the wrong magnetic order, or give one to a crystal that really has none."], "caution": "The crystal's structure or ground state is in some doubt; see the notes after the results.", "structure": {"cell": {"a": 5.648, "b": 12.379, "c": 15.997}, "sites": [["Cs", "4a", 0, 0, 0], ["Cs", "4c", 0, 0.0249, 0.25], ["Cs", "8f", 0, 0.3136, 0.1122], ["As", "4c", 0, 0.723, 0.25], ["As", "8f", 0, 0.377, 0.6207]], "relaxed_in": "r²SCAN+rVV10", "starting_structure": "a calculated one, made by putting other elements into a structure from the Materials Project or the Crystallography Open Database and relaxing it with the learned potential PET-OMat"}, "values": {"sites": {"Cs1": {"Vzz_1e21_V_per_m2": 13.5, "asymmetry": 0.07, "isotope": "133Cs", "quadrupole_coupling_size_MHz": 1.12, "highest_NQR_line_MHz": 0.24}, "Cs2": {"Vzz_1e21_V_per_m2": -9.02, "asymmetry": 0.46, "isotope": "133Cs", "quadrupole_coupling_size_MHz": 0.748, "highest_NQR_line_MHz": 0.157}, "Cs3": {"Vzz_1e21_V_per_m2": 2.03, "asymmetry": 0.79, "isotope": "133Cs", "quadrupole_coupling_size_MHz": 0.168, "highest_NQR_line_MHz": 0.034}, "As1": {"Vzz_1e21_V_per_m2": 13.1, "asymmetry": 0.47, "Vzz_axis": "along c", "isotope": "75As", "quadrupole_coupling_size_MHz": 98.4, "highest_NQR_line_MHz": 51.0}, "As2": {"Vzz_1e21_V_per_m2": 20.3, "asymmetry": 0.58, "Vzz_axis": "towards a neighbouring As", "isotope": "75As", "quadrupole_coupling_size_MHz": 152, "highest_NQR_line_MHz": 80.3}}}, "ground_state": {"method": "r²SCAN+rVV10", "program": "dft", "energy_above_hull_meV_per_atom": 9, "magnetic_order": "antiferromagnetic"}, "notes_on_the_results": {"notes": ["By Löwdin's projections, As1's p orbital along the axis of Vzz holds 0.95 electrons, and the two across it 1.22 each on average; As2's p orbital along the axis of Vzz holds 0.98 electrons, and the two across it 1.37 each on average. These counts move charge from anions to cations, so they compare only between sites with like neighbours, and to about 0.03 electron. In our tests such counts followed large changes of a gradient, but not always those of about 10%.", "The remaining notes are on the crystal's structure and ground state.", "In r²SCAN+rVV10, a gap as narrow as this crystal's is often half the real one, or less."]}, "run_times": {"this_property": ["r²SCAN+rVV10 single point with electric field gradients (28 atoms, 96 k-points, spin-polarised): 2.7 min on 16 vCPUs (Intel Xeon).", "r²SCAN+rVV10 single point (28 atoms, 96 k-points, spin-polarised): 4.5 min on 16 vCPUs (Intel Xeon).", "Together these used 1.9 vCPU-hours."]}}